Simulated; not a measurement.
{"formula": "NbRuRhSn", "space_group": "I-4m2", "property": "Bader charges", "method": {"name": "r²SCAN, with Bader's analysis of the density", "program": "our DFT code", "known_error": "In our tests on over 100 crystals, our DFT code's and VASP's mean charges of an element differed by 0.01 e in the median, and by about 0.3 e at most, in perchlorates, where our DFT code's match a calculation with all the electrons."}, "notes": ["A Bader charge is not an oxidation state: in a salt it's usually smaller, and in an alloy it also counts how the atoms share the space.", "Our own script averages the atoms' charges, and gives any maximum of the density on a bond between two like atoms of a non-metal or metalloid to those atoms.", "Electrons between the atoms, as in an electride, count as an atom's unless the density has a maximum there.", "The values leave out spin–orbit coupling."], "values": {"mean_charges_e": {"Nb": 1.28, "Ru": -0.78, "Rh": -0.84, "Sn": 0.34}, "mean_basin_volumes_Å3": {"Nb": 13.2, "Ru": 17.6, "Rh": 17.3, "Sn": 16.2}}, "structure": {"cell": {"a": 4.17, "c": 7.396}, "sites": [["Nb", "2a", 0, 0, 0], ["Ru", "2c", 0, 0.5, 0.25], ["Rh", "2d", 0, 0.5, 0.75], ["Sn", "2b", 0, 0, 0.5]], "relaxed_in": "r²SCAN", "starting_structure": "a calculated one from the Alexandria database"}, "ground_state": {"method": "r²SCAN", "program": "our DFT code", "energy_above_hull_meV_per_atom": 41, "magnetic_order": "none"}, "run_times": {"this_property": ["Our DFT code, r²SCAN single point with Bader charges (4 atoms, 3,456 k-points): 27 s on 4 vCPUs (AMD EPYC)."]}}